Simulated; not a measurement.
{"material": "amorphous Y₀.₉Al₀.₁O₁.₅ on Ge", "family": "amorphous insulators on silicon, germanium and other cubic channels", "design": {"channel": "Ge", "host": "Y", "guest": "Al", "share": 0.1, "nitrogen": 0}, "what": "one cell of amorphous Y₀.₉Al₀.₁O₁.₅", "formula": "Al4Y36O60", "method": "Quenched from the melt with the learned potential PET-MAD, which also gave the vibrations, and relaxed with its cell in r²SCAN (our DFT code). The gap with vibrations is from one snapshot, so its difference from the gap at rest is noisy. A gap is at Γ. It passes over one filled level for every 20 anions, and up to as many empty ones that are spread over fewer than ten atoms. The optical permittivity is from r²SCAN in VASP.", "check_against_measurements": {"summary": "This method failed its check, against internal photoemission from one group on 12 channels and photoemission from seven groups on silicon. Between channels, a change in the insulator's conduction edge over the channel's valence edge was 0.68 eV off (root mean square), where 0.5 was allowed and predicting no change gives 0.70. A change of insulator was 0.69 eV off for electrons, against 0.64, and 0.87 for holes, against 0.92. Without silica, both were about twice as far off as predicting no change. Against internal photoemission, the conduction edges of insulators other than silica lay 0.5 eV too low on silicon, on average, and 0.5 eV too high on germanium. Barriers for holes were 0.7 eV too high on average, and Al₂O₃'s and HfO₂'s on silicon 0.9 to 2.3 eV too high. Nine of the alloy channels weren't compared, SiGe among them. The channel's gap, which the barrier for electrons subtracts, is unchecked, as are the density, the permittivity and the bonds.", "properties": {}}, "caveats": ["By our own rule, a cell is partly crystallised if its cations' strongest Bragg peak is over half a perfect crystal's. Glassy ones have 0.15 to 0.4 of it, and some lie between.", "The hybrid's gaps of these glasses can miss those of real films by about 2 eV either way. Silica's is 9.9 eV against a measured 8.9 (Afanas'ev and Stesmans, 2000)."], "quench_ps": 13.8, "partly_crystallised": false, "density_g_cm3": 4.857, "optical_permittivity_zz": 3.719, "gap_ev": {"r2scan": 4.216, "hse06": 5.166, "dielectric_dependent_pbe0": 6.069, "dielectric_dependent_pbe0_with_vibrations": 5.729}, "cations": {"Al": {"anions_around": 4.25, "median_bond_angstrom": 1.775}, "Y": {"anions_around": 6.111, "median_bond_angstrom": 2.292}}, "largest_force_left_ev_angstrom": 0.037, "structure_from_learned_potential": {"lattice_angstrom": [[11.352, 0.0, 0.0], [0.0, 11.352, 0.0], [0.0, 0.0, 11.352]], "sites_fractional": [["Al", 0.9948, 0.751, 0.9125], ["O", 0.7262, 0.606, 0.7718], ["O", 0.7453, 0.6981, 0.2655], ["Y", 0.7166, 0.4418, 0.6745], ["Y", 0.6916, 0.3036, 0.9887], ["Y", 0.0151, 0.4627, 0.1283], ["Y", 0.0545, 0.1607, 0.5364], ["Y", 0.0454, 0.9803, 0.7957], ["O", 0.2963, 0.2879, 0.7735], ["O", 0.2037, 0.5487, 0.1444], ["O", 0.1345, 0.8089, 0.897], ["Y", 0.0818, 0.1507, 0.0452], ["O", 0.9932, 0.6278, 0.8164], ["Y", 0.2572, 0.3688, 0.5812], ["O", 0.0603, 0.3526, 0.6208], ["Y", 0.2722, 0.7248, 0.0278], ["Y", 0.6229, 0.0664, 0.2241], ["O", 0.5245, 0.1743, 0.0927], ["Y", 0.5692, 0.8212, 0.0413], ["Y", 0.133, 0.6531, 0.3347], ["O", 0.7701, 0.9955, 0.3823], ["O", 0.768, 0.7972, 0.5598], ["Y", 0.4215, 0.6512, 0.5688], ["O", 0.942, 0.6892, 0.0453], ["Y", 0.871, 0.814, 0.1842], ["Y", 0.2701, 0.4049, 0.9256], ["O", 0.3139, 0.2961, 0.073], ["O", 0.2307, 0.8029, 0.2041], ["Y", 0.8944, 0.1544, 0.2635], ["Y", 0.727, 0.79, 0.7509], ["Al", 0.2305, 0.8996, 0.5827], ["O", 0.6583, 0.6485, 0.9885], ["Y", 0.5615, 0.3534, 0.435], ["O", 0.6778, 0.1648, 0.8628], ["Y", 0.3844, 0.5366, 0.2505], ["Y", 0.1331, 0.9565, 0.2723], ["O", 0.9147, 0.2578, 0.4382], ["Y", 0.9814, 0.4527, 0.4643], ["O", 0.348, 0.5792, 0.9189], ["O", 0.1148, 0.1441, 0.7198], ["Y", 0.1382, 0.6666, 0.684], ["O", 0.0038, 0.8085, 0.3267], ["O", 0.1984, 0.0677, 0.9157], ["O", 0.2939, 0.0205, 0.6616], ["O", 0.7739, 0.1651, 0.1067], ["Y", 0.6916, 0.633, 0.442], ["Y", 0.386, 0.0919, 0.4963], ["O", 0.0834, 0.8736, 0.6236], ["O", 0.4581, 0.689, 0.1553], ["O", 0.0641, 0.6289, 0.5179], ["O", 0.5445, 0.4193, 0.0828], ["O", 0.2242, 0.1909, 0.4494], ["Y", 0.6673, 0.5553, 0.1597], ["O", 0.0384, 0.2773, 0.196], ["O", 0.2286, 0.0943, 0.1738], ["Y", 0.4053, 0.8299, 0.3037], ["Y", 0.8373, 0.5579, 0.9154], ["O", 0.6739, 0.2181, 0.3502], ["O", 0.2829, 0.5399, 0.6558], ["O", 0.8051, 0.4978, 0.5144], ["O", 0.0836, 0.3548, 0.9532], ["O", 0.2668, 0.9255, 0.4346], ["O", 0.5318, 0.7355, 0.7241], ["O", 0.9504, 0.1202, 0.8987], ["O", 0.832, 0.3842, 0.8301], ["O", 0.5762, 0.516, 0.3248], ["Y", 0.4457, 0.9086, 0.7699], ["O", 0.6329, 0.9067, 0.8717], ["Y", 0.533, 0.2154, 0.7427], ["Al", 0.2647, 0.1318, 0.7838], ["O", 0.5349, 0.7611, 0.4444], ["Y", 0.7794, 0.0299, 0.9515], ["O", 0.7236, 0.9219, 0.1118], ["Y", 0.9302, 0.8917, 0.4915], ["O", 0.9835, 0.5376, 0.2914], ["O", 0.5645, 0.5188, 0.5661], ["O", 0.013, 0.0428, 0.3926], ["Y", 0.7702, 0.1568, 0.5121], ["O", 0.4134, 0.095, 0.8434], ["O", 0.1952, 0.4316, 0.3947], ["Y", 0.2235, 0.279, 0.2792], ["O", 0.9833, 0.0099, 0.1473], ["O", 0.3935, 0.8589, 0.9509], ["O", 0.5023, 0.0046, 0.3739], ["O", 0.3286, 0.6541, 0.3863], ["Y", 0.5301, 0.579, 0.8544], ["O", 0.4175, 0.3312, 0.2835], ["O", 0.8916, 0.8613, 0.8604], ["Al", 0.4566, 0.3039, 0.1341], ["O", 0.9017, 0.0502, 0.6169], ["O", 0.3035, 0.7859, 0.6531], ["Y", 0.6255, 0.9167, 0.4908], ["O", 0.8142, 0.4502, 0.0771], ["O", 0.6619, 0.2751, 0.6025], ["O", 0.4291, 0.2701, 0.555], ["Y", 0.3695, 0.0541, 0.0345], ["O", 0.4774, 0.9447, 0.1566], ["O", 0.5452, 0.0269, 0.6252], ["Y", 0.9945, 0.2887, 0.798], ["O", 0.5725, 0.3947, 0.8234]]}, "structure_after_r2scan": {"lattice_angstrom": [[11.444, -0.039, -0.089], [-0.039, 11.424, 0.222], [-0.089, 0.222, 11.168]], "sites_fractional": [["Al", 0.9947, 0.7467, 0.9149], ["O", 0.7171, 0.5947, 0.7828], ["O", 0.7497, 0.6916, 0.2684], ["Y", 0.6996, 0.4396, 0.6773], ["Y", 0.6918, 0.2954, 0.9833], ["Y", 0.0275, 0.4714, 0.1266], ["Y", 0.0555, 0.1636, 0.5316], ["Y", 0.0441, 0.9786, 0.7971], ["O", 0.3055, 0.2764, 0.7595], ["O", 0.2006, 0.5657, 0.1541], ["O", 0.1324, 0.8056, 0.8973], ["Y", 0.0906, 0.1589, 0.0378], ["O", 0.9893, 0.6304, 0.8141], ["Y", 0.2616, 0.3692, 0.571], ["O", 0.0645, 0.351, 0.6116], ["Y", 0.2739, 0.7244, 0.0345], ["Y", 0.626, 0.0702, 0.2244], ["O", 0.5247, 0.1848, 0.0864], ["Y", 0.5704, 0.8188, 0.052], ["Y", 0.1349, 0.6586, 0.3345], ["O", 0.7637, 0.0002, 0.3907], ["O", 0.7627, 0.7992, 0.5699], ["Y", 0.4177, 0.6493, 0.584], ["O", 0.9481, 0.6744, 0.0487], ["Y", 0.8722, 0.8035, 0.1804], ["Y", 0.2686, 0.4108, 0.8883], ["O", 0.3148, 0.3129, 0.0542], ["O", 0.2261, 0.8128, 0.2061], ["Y", 0.902, 0.1629, 0.2553], ["Y", 0.7205, 0.7808, 0.7648], ["Al", 0.2248, 0.8978, 0.5848], ["O", 0.6685, 0.6518, 0.0018], ["Y", 0.5609, 0.3504, 0.4281], ["O", 0.6768, 0.1599, 0.859], ["Y", 0.3806, 0.5396, 0.2648], ["Y", 0.1299, 0.9621, 0.2713], ["O", 0.9146, 0.264, 0.4323], ["Y", 0.9672, 0.4584, 0.47], ["O", 0.3491, 0.5791, 0.9274], ["O", 0.1145, 0.1433, 0.7187], ["Y", 0.137, 0.6641, 0.688], ["O", 0.9997, 0.8123, 0.3286], ["O", 0.1998, 0.063, 0.9172], ["O", 0.2874, 0.016, 0.6629], ["O", 0.7727, 0.1598, 0.1043], ["Y", 0.6792, 0.6379, 0.4449], ["Y", 0.3821, 0.0901, 0.4954], ["O", 0.0784, 0.8708, 0.623], ["O", 0.444, 0.698, 0.1614], ["O", 0.0708, 0.6182, 0.5193], ["O", 0.5555, 0.4288, 0.0653], ["O", 0.2226, 0.1961, 0.4457], ["Y", 0.6872, 0.5416, 0.1654], ["O", 0.0496, 0.2824, 0.1897], ["O", 0.2357, 0.1007, 0.1743], ["Y", 0.3996, 0.8342, 0.3081], ["Y", 0.8454, 0.5444, 0.912], ["O", 0.6749, 0.2244, 0.3433], ["O", 0.2773, 0.5274, 0.6795], ["O", 0.7966, 0.5034, 0.5195], ["O", 0.0848, 0.3588, 0.9333], ["O", 0.2628, 0.9287, 0.4354], ["O", 0.5277, 0.7277, 0.738], ["O", 0.9516, 0.1186, 0.896], ["O", 0.8275, 0.3772, 0.8253], ["O", 0.5773, 0.5177, 0.3211], ["Y", 0.4433, 0.9031, 0.7754], ["O", 0.6317, 0.9032, 0.8752], ["Y", 0.5264, 0.2095, 0.7387], ["Al", 0.2644, 0.1252, 0.7814], ["O", 0.5303, 0.7647, 0.4542], ["Y", 0.7812, 0.0261, 0.951], ["O", 0.7285, 0.9186, 0.117], ["Y", 0.9217, 0.898, 0.4921], ["O", 0.9894, 0.5346, 0.2922], ["O", 0.5534, 0.5161, 0.5606], ["O", 0.0087, 0.0471, 0.3895], ["Y", 0.7714, 0.1619, 0.5082], ["O", 0.4124, 0.0873, 0.8431], ["O", 0.2361, 0.4387, 0.3817], ["Y", 0.2351, 0.2811, 0.2692], ["O", 0.9891, 0.0243, 0.1426], ["O", 0.3948, 0.8606, 0.959], ["O", 0.5001, 0.0093, 0.3765], ["O", 0.3265, 0.6632, 0.397], ["Y", 0.5332, 0.5644, 0.8853], ["O", 0.4253, 0.3352, 0.2682], ["O", 0.8904, 0.8576, 0.8694], ["Al", 0.4577, 0.3167, 0.1155], ["O", 0.9038, 0.0546, 0.6175], ["O", 0.2984, 0.7822, 0.6566], ["Y", 0.6202, 0.9201, 0.5002], ["O", 0.8242, 0.4377, 0.0786], ["O", 0.6608, 0.2732, 0.5987], ["O", 0.4294, 0.2668, 0.5468], ["Y", 0.3732, 0.0524, 0.0355], ["O", 0.4862, 0.9483, 0.1596], ["O", 0.5345, 0.0252, 0.6284], ["Y", 0.9876, 0.2831, 0.7876], ["O", 0.5628, 0.3871, 0.821]]}, "run_times": ["r²SCAN and HSE06 on the channel's crystal in our DFT code (8 atoms): 44 s on 16 vCPUs (Intel Xeon).", "melt, quench and vibrations of the glass with PET-MAD, 6 runs (100 atoms): 1,407 to 1,757 s each on 4 vCPUs (AMD EPYC).", "r²SCAN relaxation of the glass in our DFT code, 6 runs (100 atoms): 154 to 314 s each on 16 vCPUs (AMD EPYC).", "levels of the glass in our DFT code, once with HSE06 and twice with dielectric-dependent PBE0, 6 runs (100 atoms): 286 to 358 s each on 16 vCPUs (AMD EPYC, Intel Xeon).", "melt and quench of the insulator on the channel with PET-MAD, 10 runs (229 atoms): 893 to 1,689 s each on 16 vCPUs (AMD EPYC).", "r²SCAN relaxation of the stack in our DFT code, 10 runs (229 atoms): 256 to 777 s each on 16 vCPUs (AMD EPYC, Intel Xeon)."]}